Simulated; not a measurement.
{"property": "adsorption energy", "adsorbate": "Pt(MeCp)Me3", "adsorbate_name": "trimethyl(methylcyclopentadienyl)platinum", "adsorbate_formula": "C9H16Pt", "surface": "Mo(110), with half a layer of O in threefold hollows (2×1)", "series": ["Adsorption of Pt(MeCp)Me3 on metals with adsorbed O, changing the metal, with its usual cover of O", "Adsorption of Pt(MeCp)Me3 on the metals, nitrides and oxides that meet in selective deposition, changing the surface"], "definition": "The energy of the slab with one adsorbate, less those of the relaxed clean slab and the free adsorbate, so that a negative one means binding. It has no zero-point, thermal or spin–orbit term.", "method": "Plane-wave PAW DFT, with a dipole correction and Gaussian smearing of 0.2 eV, extrapolated to none. r²SCAN+rVV10 relaxed the slabs at a cutoff of 570 eV with a Γ-centred 3×3 mesh. rev-vdW-DF2 and vdW-DF2 each relaxed the lowest structure and its references again, with no search of its own (so a looser form may be lower in it) and with the slab scaled to its own lattice, at 510 eV (570 for vdW-DF2). The free adsorbate is in a box, at Γ with 0.01 eV of smearing, relaxed from a conformer that the learned potential OrbMol chose. The DFT code's cutoffs are the middle of a smooth edge, and its single points have its search for lower electronic states. The slab's runs have no spin.", "slab": "The slab was cut from the bulk crystal, with 4 atomic layers. The lowest 2 are held at the bulk's places. Its cell has 64 Mo and 8 O, and one adsorbate on one side, which is 0.89 per nm².", "search": "The learned potential PET-MAD with D3 and another learned potential proposed poses from 240 starts and 48 further moves. DFT took a few steps in 14 trials, and went on to relax 4. The search was for the whole molecule, and didn't look for its reactions, whose products may lie much lower. A further search with PET-MAD, from 80 more starts, let the molecule's ligands slip on its metal, and DFT's trials include its best whole poses. Starts were put in contact, so a barrier may lie between the gas and a structure here.", "known_errors": "This sort of face wasn't checked against measurements. On others r²SCAN+rVV10 mostly bound small adsorbates too strongly, with mean errors of 23% for atoms, radicals and CO on bare metals, 31% for other molecules there and 41% on bare conducting compounds. Against the RPA on its own structures, on Cu, Ru, Mo and TiN, r²SCAN+rVV10 bound molecules more strongly by 0.42 eV on average (44%, in 38 cases), and atoms and radicals by 0.45 eV (12%, in 17). rev-vdW-DF2 did so by 21% and 13%. In 70 random cases, two searches that were at least as thorough as this one differed by over 0.05 eV in five (by up to 1.2 eV, or about 50%), and in a sixth only one of them found a minimum with the molecule whole. So a lower structure is missed in a few per cent or more. In 25 cases, 1.3 to 2 times the area moved the energy by 0.02 eV on average (1%), and 0.19 at most. On ten metallic faces two more held layers moved CO's and O's energies by 0.06 eV on average (2%), and by 0.13 at most.", "notes": ["The pattern of O is borrowed from W(110)."], "adsorption_energy_eV": {"r²SCAN+rVV10": -1.02, "rev-vdW-DF2": -0.84, "vdW-DF2": -0.75}, "agreement": "The 3 functionals agree on the sign. They span 0.27 eV, or 26% of r²SCAN+rVV10's value.", "log10_of_the_desorption_rate_per_s": {"about": "Only an estimate, which takes the binding energy for the barrier. Its prefactor of 1e16 per second is assumed, and could be off by two or three powers of ten. Each 0.1 eV of error in the energy is about another, and r²SCAN+rVV10 mostly binds too strongly, so the true rate is probably higher, and may lie outside the range. A reaction may come first.", "150 °C": {"r²SCAN+rVV10": 4, "range_over_the_functionals": [4, 7]}, "300 °C": {"r²SCAN+rVV10": 7, "range_over_the_functionals": [7, 9]}}, "in_r²SCAN+rVV10": {"geometry": {"about": "A bond here is a distance within 0.4 Å of the sum of two covalent radii, or 0.3 Å with H.", "binding": "No atom of it is within bonding distance of the surface, and it has no ordinary hydrogen bond.", "pair_that_comes_nearest_to_a_bond_ang": {"adsorbate C to surface Mo": 3.06}, "height_of_its_lowest_C_over_the_outermost_O_ang": 1.78, "its_most_changed_bonds_free_and_adsorbed_ang": {"Pt–C": [[2.328, 2.364], [2.327, 2.353], [2.349, 2.366], [2.325, 2.342]], "C–C": [[1.413, 1.43], [1.434, 1.439], [1.421, 1.417], [1.428, 1.431]]}, "largest_move_in_the_slab_but_for_H_ang": {"O": 0.06}, "shortest_distance_to_its_periodic_images_ang": 5.21}, "parts_of_the_energy_eV": {"straining_the_slab": 0.04, "straining_the_adsorbate": 0.05, "between_its_periodic_images_without_the_slab": -0.01, "joining_the_two_in_those_shapes": -1.1}, "rVV10's_term_within_the_whole_eV": -0.63, "bader_charges_e": {"net_on_the_adsorbate's_atoms": 0.14}, "dipole_of_the_free_adsorbate_debye": 1.8, "work_function_clean_and_covered_eV": [5.17, 4.47], "d_band_centre_of_the_clean_site_from_the_fermi_level_eV": {"Mo": -0.37}, "other_relaxed_structures": [{"binding": "Its H is near enough to the surface's Mo for a long or partial bond.", "closest_bonds": ["adsorbate H (which had bonds to 1 C) to surface Mo (which had 1 O among its neighbours), 2.25 Å"], "energy_from_the_same_zero_eV": -0.98}], "structure": {"about": "In Å, from the slab's nearest atom, with z along the outward normal.", "cell_ang": [[10.891, 0.0, 0.0], [-3.63, 10.268, 0.0], [0.0, 0.0, 29.0]], "adsorbate": ["Pt -2.96 1.20 4.02", "C -3.24 -0.32 2.25", "C -4.54 0.19 2.58", "C -5.69 -0.63 3.06", "C -4.54 1.58 2.33", "C -3.25 1.95 1.80", "C -2.44 0.77 1.78", "H -2.93 -1.35 2.33", "H -6.48 0.01 3.46", "H -5.38 -1.34 3.82", "H -6.10 -1.19 2.22", "H -5.39 2.24 2.44", "H -2.90 2.95 1.62", "H -1.39 0.72 1.55", "C -3.65 0.33 5.74", "H -4.74 0.42 5.75", "H -3.24 0.81 6.63", "H -3.36 -0.72 5.73", "C -3.02 2.96 5.09", "H -4.05 3.18 5.35", "H -2.62 3.75 4.44", "H -2.41 2.91 5.99", "C -1.08 0.97 4.81", "H -0.44 1.77 4.42", "H -1.08 1.01 5.90", "H -0.69 0.00 4.49"], "nearest_atoms_of_the_slab": ["O 0.00 0.00 0.00", "O -0.88 2.60 0.00", "O -5.50 -0.01 -0.03", "O -6.39 2.58 0.00", "O -1.84 5.13 0.00", "Mo -2.36 1.72 -1.13", "O -4.57 -2.57 0.00", "Mo -3.25 4.32 -1.20", "Mo -1.43 -0.83 -1.19", "Mo -4.95 1.63 -1.11", "Mo 0.51 1.63 -1.13", "Mo -4.04 -0.94 -1.12", "Mo -6.90 -0.84 -1.20"]}}, "as_the_other_functionals_relaxed_it": {"rev-vdW-DF2": {"lattice_longer_by_percent": 0.1, "distance_from_its_C_to_Mo_ang": 3.11}, "vdW-DF2": {"lattice_longer_by_percent": 2.7, "distance_from_its_C_to_Mo_ang": 3.44}}, "orbital_levels_from_the_vacuum_eV": {"about": "An empty level within 1.2 eV of the vacuum is left out.", "r²SCAN+rVV10": {"free_adsorbate": {"highest_filled": -5.28}}}, "runs_below": "They are those on the slab with its adsorbate, and any that ran out of memory. The references' had like inputs, and are left out with their warnings. The first steps were stopped after six on purpose, which the DFT code can call a failure.", "run_times": ["relaxations with a learned potential, and not DFT (98 atoms): 32 s on one shared H100.", "search for poses with the learned potential PET-MAD-S 1.6.0 and D3, 2 runs (98 atoms): 1,402 to 1,467 s each on 16 vCPUs (AMD EPYC).", "r²SCAN+rVV10 first steps from several poses in the DFT code, 4 runs (98 atoms): 1,855 to 6,675 s each on 8 vCPUs (AMD EPYC, Intel Xeon).", "r²SCAN+rVV10 relaxation, 4 runs (98 atoms): 593 to 3,548 s each on 8 vCPUs (AMD EPYC, Intel Xeon).", "r²SCAN+rVV10 single point, 3 runs (98 atoms): 264 to 373 s each on 16 vCPUs (AMD EPYC, Intel Xeon).", "run in the DFT code that needed more memory, 2 runs: 142 to 353 s each on 8 vCPUs (AMD EPYC, Intel Xeon).", "rev-vdW-DF2 relaxation (98 atoms): 1,006 s on 8 vCPUs (AMD EPYC).", "rev-vdW-DF2 single point (98 atoms): 217 s on 16 vCPUs (Intel Xeon).", "vdW-DF2 relaxation (98 atoms): 490 s on 16 vCPUs (AMD EPYC).", "vdW-DF2 single point (98 atoms): 76 s on 16 vCPUs (AMD EPYC)."]}